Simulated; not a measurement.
{"formula": "Sr6ZnRu2O12", "space_group": "C2/m", "property": "altermagnetism and spin splitting", "method": {"name": "r²SCAN", "program": "dft", "known_error": "Its classing of a given order agreed with a second analysis for all 137 antiferromagnets in our tests, so it is as sure as the calculated order and structure."}, "notes": ["The remaining notes are on the crystal's structure and ground state.", "r²SCAN can choose the wrong magnetic order, or give one to a crystal that really has none."], "caution": "The crystal's structure or ground state is in some doubt; see the notes after the results.", "values": {"is_altermagnet": false, "largest_spin_moment_within_a_sphere_μB": 1.42}, "structure": {"cell": {"a": 16.658, "b": 5.558, "c": 6.867, "beta": 113.82}, "sites": [["Sr", "4i", 0.1126, 0, 0.7093], ["Sr", "4i", 0.2079, 0, 0.2901], ["Sr", "4i", 0.4516, 0, 0.7136], ["Zn", "2a", 0, 0, 0], ["Ru", "4i", 0.3331, 0, 0.0012], ["O", "4e", 0.25, 0.25, 0], ["O", "4i", 0.0559, 0, 0.3294], ["O", "4i", 0.2799, 0, 0.6825], ["O", "4i", 0.385, 0, 0.3173], ["O", "8j", 0.0872, 0.2609, 0]], "relaxed_in": "r²SCAN", "starting_structure": "a calculated one from the Materials Project"}, "ground_state": {"method": "r²SCAN", "program": "dft", "energy_above_hull_meV_per_atom": 0, "magnetic_order": "antiferromagnetic"}, "notes_on_the_results": {"notes": ["In the calculated order, spins are opposed in all of the Ru–Ru pairs at 3.92 Å and in 1/3 at 5.56 Å. The real crystal's pattern can be another.", "It isn't an altermagnet, since an inversion takes one spin's atoms to the other's, which makes the two spins' bands the same at every k-point. None of the orders that were searched is one.", "The remaining notes are on the crystal's structure and ground state.", "Without a U, the gap in r²SCAN of a compound with moments on an open d shell can be several times too narrow.", "The ground state leaves out spin–orbit coupling, which is strong on Ru, and can change or remove the moments, and with them the order and any gap."]}}